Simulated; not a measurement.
{"formula": "Sn", "space_group": "Fd-3m", "property": "Seebeck coefficient against doping and temperature", "of": {"carriers": "holes"}, "method": {"name": "Boltzmann equation at a constant relaxation time, on HSE06's bands with spin–orbit coupling, as our own script fitted them to its levels and r²SCAN's", "program": "The DFT code and BoltzTraP2 26.3.1", "known_error": "In our tests on five undoped semimetals at 300 K, it had the wrong sign in two, and missed the measured coefficients by 8 to 79 μV/K, while it gave another, Fe₂VAl, a false gap of about 1 eV. Our only test on a doped crystal whose bands overlap by over 0.1 eV in r²SCAN was Cu₃SbSe₄, which is really a semiconductor, and there it missed measured coefficients by up to 370 μV/K."}, "notes": ["BoltzTraP2 interpolated the bands from 153 k-points that symmetry leaves distinct, and misses further points near the edges by about 1 meV.", "The undoped values hang on the gap, and the coefficient above all on the assumption that electrons and holes have the same relaxation time.", "Each mass is that of one parabolic band with as many holes and the same conductivity or Seebeck coefficient. Those are of the holes alone, and count the undoped crystal's own among them.", "While one sign of carrier conducts, the coefficient depends on how the relaxation time changes with energy, and not on its length. The second set of values has scattering in proportion to the density of states, which in doped crystals missed measurements by more, nearly always falling short, and sometimes had the wrong sign.", "Doping only moves the Fermi level in the static crystal's bands, which is crude at 10²¹ per cm³. Phonon drag and polarons are left out, and whether the crystal can be so doped or so heated isn't calculated."], "caution": "Some of these results are doubtful; see the notes after them.", "values": {"net_doping_per_cm3": [1e+18, 1e+19, 1e+20, 1e+21], "seebeck_coefficient_microvolt_per_K": {"300 K": [-96, 120, 57, null], "600 K": [-126, -36, 106, null], "900 K": [-117, -82, 121, null]}, "seebeck_coefficient_with_scattering_by_density_of_states_microvolt_per_K": {"300 K": [-62, 23, 27, null], "600 K": [-50, -21, 54, null], "900 K": [-49, -33, 56, null]}, "conductivity_over_relaxation_time_1e18_per_ohm_m_s": {"300 K": [0.77, 1.3, 10, null], "600 K": [3.3, 3.0, 10, null], "900 K": [7.2, 6.8, 11, null]}, "undoped_seebeck_coefficient_microvolt_per_K": {"300 K": -141, "600 K": -134, "900 K": -121}, "undoped_seebeck_coefficient_with_scattering_by_density_of_states_microvolt_per_K": {"300 K": -62, "600 K": -53, "900 K": -50}, "undoped_conductivity_over_relaxation_time_1e18_per_ohm_m_s": {"300 K": 0.84, "600 K": 3.4, "900 K": 7.3}, "undoped_carriers_of_each_sign_per_cm3": {"300 K": 1.9e+18, "600 K": 9.2e+18, "900 K": 2.1e+19}, "fermi_level_below_the_valence_band_top_eV": {"300 K": [-0.01, 0.04, 0.22, null], "600 K": [0.0, 0.03, 0.21, null], "900 K": [0.01, 0.02, 0.18, null]}, "conductivity_mass_in_electron_masses": {"300 K": [0.23, 0.24, 0.28, null], "600 K": [0.26, 0.26, 0.28, null], "900 K": [0.27, 0.27, 0.27, null]}, "seebeck_mass_in_electron_masses": {"300 K": [0.3, 0.31, 0.41, null], "600 K": [0.35, 0.35, 0.44, null], "900 K": [0.4, 0.41, 0.46, null]}, "highest_power_factor_over_relaxation_time_1e10_W_per_m_K2_s": {"300 K": 4.1, "600 K": 14, "900 K": 28}, "doping_at_that_power_factor_per_cm3": {"300 K": 2e+20, "600 K": 2e+20, "900 K": 5e+20}, "seebeck_coefficient_at_that_power_factor_microvolt_per_K": {"300 K": 44, "600 K": 78, "900 K": 77}, "with_a_coefficient_of_at_least_100_microvolt_per_K": {"highest_power_factor_over_relaxation_time_1e10_W_per_m_K2_s": {"300 K": 2.9, "600 K": 12, "900 K": 27}, "doping_at_that_power_factor_per_cm3": {"300 K": 3e+19, "600 K": 1e+20, "900 K": 3e+20}, "seebeck_coefficient_at_that_power_factor_microvolt_per_K": {"300 K": 101, "600 K": 100, "900 K": 101}}, "gap_of_these_bands_eV": 0.0}, "structure": {"origin_choice": 2, "cell": {"a": 6.566}, "sites": [["Sn", "8a", 0.125, 0.125, 0.125]], "relaxed_in": "r²SCAN", "starting_structure": "a measured one from the Crystallography Open Database"}, "ground_state": {"method": "r²SCAN", "program": "dft", "energy_above_hull_meV_per_atom": 0, "magnetic_order": "none"}, "notes_on_the_results": {"notes": ["The bands are r²SCAN's, corrected by a fit to HSE06's own levels at 58 k-points. Near the edges the fit misses a point that is left out of it by about 5 meV, on average.", "The bands have next to no gap or overlap, against an overlap of 0.15 eV in r²SCAN with spin–orbit coupling. A narrow gap or an overlap can change much with the method, and these results with it.", "Within 0.3 eV of their top, the valence bands have maxima at Γ (one valley).", "If the real crystal has a gap, even HSE06 may leave it too narrow or closed, since the structure was relaxed without one, which can move the bonds that set it.", "The undoped crystal's own electrons and holes change the coefficient by 10 μV/K or more up to 10¹⁹ per cm³ at 300 K, up to 10¹⁹ at 600 K and up to 10²⁰ at 900 K, and the second set's often at heavier doping and lower temperature too. Those values, of which some even have their sign reversed, hang on the gap, and on giving electrons and holes the same relaxation time.", "A null Seebeck coefficient at one doping is where the Fermi level would lie over 0.5 eV beyond the gap, which wasn't calculated.", "The highest power factor is sought among the dopings of 10¹⁷ to 10²¹ per cm³ that give the coefficient the carriers' own sign, and leave the Fermi level within 0.5 eV of the gap. At 900 K it is still rising at one of those limits. At 300, 600 and 900 K its coefficient is under 100 μV/K in size, so the carriers' own conduction of heat would leave a poor thermoelectric.", "The remaining notes are on the crystal's structure and ground state.", "The ground state's bands, in r²SCAN, touch or overlap only slightly, and that functional can close a real gap."]}, "run_times": {"this_property": ["r²SCAN+SOC single point with band energies, 5 runs (2 atoms, 9×9×9 k-mesh): from 9 s (bands at 10 k-points) to 25 s (bands at 147 k-points) on 4 vCPUs, summing to 87 s.", "Gaussian-process model of a hybrid's correction to the bands, 3 runs: 1 to 2 s each on 4 vCPUs (AMD EPYC), summing to 4 s.", "HSE06+SOC single point with band energies, 2 runs (2 atoms, 5×5×5 k-mesh, light settings): 2.3 min (bands at 20 k-points) and 3.1 min (bands at 28 k-points) on 16 vCPUs.", "BoltzTraP2, band interpolation and Boltzmann transport (2 atoms, 5 bands, 153 irreducible k-points): 11 s on 4 vCPUs (AMD EPYC).", "BoltzTraP2, band interpolation and search for valleys (2 atoms, 5 bands, 153 irreducible k-points): 11 s on 4 vCPUs (AMD EPYC).", "Together these used 93 vCPU-minutes."]}}